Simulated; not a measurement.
{"formula": "LiEu2IrO6", "space_group": "P2_1/c", "property": "Mössbauer parameters", "of": {"nucleus": "193Ir"}, "method": {"name": "r²SCAN", "program": "dft", "known_error": "These runs use the DFT code's usual PAW data, as the ground state did."}, "notes": ["The hyperfine field rests on the calculated magnetic order, leaves out its orbital and dipolar parts, which can be as large, and isn't given as a value. It has hardly been tested at this nucleus, and may be several times off.", "Spin–orbit coupling is left out, which can move the gradients at and beside Eu and Ir. In our tests it moved some heavy elements' by next to nothing, and Bi's in Bi₂Se₃ by over half.", "The gradients are those of the magnetic state, whose order, uneven filling of the orbitals or slight distortion can give a site a gradient or an asymmetry that the structure's symmetry forbids.", "The gradient at Ir depends on how its open d shell is filled, which spin–orbit coupling, left out here, can change. In our tests on four salts of Fe with nearly degenerate d orbitals, the splittings were mostly 1.6 to 3 times too large.", "The remaining notes are on the crystal's structure and ground state.", "r²SCAN can make the volume of a compound of divalent Eu 5% too small. It also binds trivalent Eu too weakly, by about 0.6 eV for each Eu atom beyond its usual error, in our test against measurement.", "The magnetic orders were compared without spin–orbit coupling, which is strong on Ir, and can change which is lowest.", "r²SCAN can give a metal moments that are too large, or that the real one lacks, and can choose the wrong order."], "caution": "The crystal's structure or ground state is in some doubt; see the notes after the results.", "values": {"sites": {"Ir": {"isomer_shift_mm_per_s": 0.49, "quadrupole_splitting_mm_per_s": 0.57, "Vzz_1e21_V_per_m2": 3.52, "asymmetry": 0.59, "Vzz_axis": "towards a neighbouring O", "contact_hyperfine_field_T": null}}}, "structure": {"cell": {"a": 5.421, "b": 5.679, "c": 9.337, "beta": 125}, "sites": [["Li", "2a", 0, 0, 0], ["Eu", "4e", 0.2361, 0.0618, 0.748], ["Ir", "2d", 0.5, 0, 0.5], ["O", "4e", 0.1583, 0.1848, 0.4557], ["O", "4e", 0.2704, 0.7095, 0.4518], ["O", "4e", 0.3463, 0.0263, 0.2557]], "relaxed_in": "r²SCAN", "starting_structure": "a measured one from the Crystallography Open Database"}, "ground_state": {"method": "r²SCAN", "program": "dft", "energy_above_hull_meV_per_atom": 0, "magnetic_order": "ferrimagnetic"}, "notes_on_the_results": {"notes": ["The parameters are for atoms at rest. Velocities are for the γ ray of 73 keV. The splitting has the sign of eQVzz, for the ground level's tabulated quadrupole moment Q of +751 mb (Stone, IAEA, INDC(NDS)-0833, 2021).", "At Ir the calculation gives a contact hyperfine field of +74.6 T, counted as positive along the crystal's net spin moment.", "By Löwdin's projections in the DFT code, Ir's d orbitals hold 6.69 electrons, and dxy + dx²−y² − (dxz + dyz)/2 − dz² is +0.10, with z along the axis of Vzz. These counts move charge from anions to cations, so they compare only between sites with like neighbours, and to about 0.03 electron. A positive imbalance makes Vzz more positive, but uneven p orbitals, which aren't counted, often outweigh it.", "The isomer shift is against Ir metal, from the density at the nucleus by a straight line that is fitted to the measured shifts of 7 sites. So few sites make the known error itself unsure, and five of them are complex ions, which we calculated in salts of our own choice.", "The remaining notes are on the crystal's structure and ground state.", "Its Eu has a moment of about 6 μB, which marks it as trivalent, or nearly so. The real trivalent ion has no moment in its ground state, since its orbital moment, which is left out here, cancels its spin. r²SCAN also puts its one empty majority-spin 4f level at or just above the Fermi level, which closes any real gap or makes it far too narrow.", "r²SCAN puts europium's filled 4f states too high, which often closes a gap, and then makes its magnetic order unreliable. In that functional the crystal's electrons nearly fill whole bands, so the real one may well be a semiconductor."]}, "run_times": {"this_property": ["r²SCAN single point with electric field gradients (20 atoms, 768 k-points, spin-polarised): 3.3 min on 16 vCPUs (Intel Xeon).", "r²SCAN single point with electric field gradients on a coarser k-mesh as a check (20 atoms, 378 k-points, spin-polarised): 1.7 min on 16 vCPUs (Intel Xeon).", "r²SCAN single point (20 atoms, 378 k-points, spin-polarised): 2.3 min on 16 vCPUs (AMD EPYC).", "Together these used 1.9 vCPU-hours."]}}